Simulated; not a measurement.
{"formula": "Al2O3", "space_group": "C2/m", "property": "refractive index and optical absorption", "method": {"name": "r²SCAN by independent particles, moved to HSE06's gap, without excitons, local fields, phonons or spin–orbit coupling", "program": "dft", "known_error": "In our tests on 54 crystals with direct gaps over 1.2 eV, it missed the refractive index measured below the gap by 3% on average, while Abbe numbers were about a quarter too high, and absorption near the edge was often only half the measured."}, "notes": ["The onsets share the error of HSE06's gap. In our tests on 19 crystals other than halides to which it gave over 6 eV, HSE06 missed the measured gap, mostly an edge of absorption, by 0.65 eV on average, and was usually too narrow.", "The remaining notes are on the crystal's structure and ground state.", "A real form can lie above another if it is made at high pressure or temperature. DFT can also misrank two forms, as r²SCAN puts rutile above anatase, and hcp Co above bcc.", "The gap in r²SCAN is typically 20 to 30% too narrow, by our tests."], "structure": {"cell": {"a": 11.807, "b": 2.909, "c": 5.62, "beta": 104.06}, "sites": [["Al", "4i", 0.0904, 0, 0.2957], ["Al", "4i", 0.342, 0, 0.1828], ["O", "4i", 0.1606, 0, 0.6089], ["O", "4i", 0.1734, 0, 0.067], ["O", "4i", 0.4951, 0, 0.7572]], "relaxed_in": "r²SCAN", "starting_structure": "a measured one from the Crystallography Open Database"}, "values": {"refractive_index_at_long_wavelengths": 1.68, "electronic_permittivity": 2.83, "refractive_index_at_589_nm": 1.69, "refractive_index_at_589_nm_by_polarisation": {"at 18° from c": 1.69, "at 32° from a": 1.69, "along b": 1.7}, "birefringence_at_long_wavelengths": 0.014, "birefringence_at_589_nm": 0.014, "abbe_number": 80, "onset_of_direct_absorption_at_1_per_μm_eV": 6.94, "onset_above_band_gap_eV": 0.37, "onset_of_direct_absorption_at_10_per_μm_eV": 7.83, "direct_absorption_at_589_nm_per_μm": 0, "efficiency_of_an_ideal_solar_cell_0.5_μm_thick_by_direct_absorption_percent": 0.0}, "measured": ["Measured on Al2O3 (sapphire, R-3c): electronic permittivity 3.071 (single crystal, extrapolated from visible refractive index, refractive index dispersion).", "Measured on Al2O3 (phase not stated): electronic permittivity 3.1 (from n squared).", "Measured on Al2O3 (phase not stated): electronic permittivity 3.05.", "Measured on Al2O3 (sapphire, R-3c): refractive index 1.76 (visible).", "Measured on Al2O3 (corundum, R-3c): refractive index 1.769 (single crystal, at 589 nm, in the basal plane, natural yellow sapphire, Ceylon).", "Measured on Al2O3 (phase not stated): refractive index 1.768 (single crystal, at 589.3 nm, 300 K).", "Measured on Al2O3 (sapphire, R-3c): refractive index 1.755 (at 1000 nm, in the basal plane).", "Measured on Al2O3 (phase not stated): refractive index 1.76 (at 760 nm).", "Measured on Al2O3 (phase not stated): refractive index 1.768 (at 589 nm, in the basal plane, hexagonal).", "Measured on Al2O3 (sapphire, R-3c): size of the birefringence 0.008 (single crystal, at 1053 nm).", "Measured on Al2O3 (phase not stated): size of the birefringence 0.008."], "ground_state": {"method": "r²SCAN", "program": "dft", "energy_above_hull_meV_per_atom": 20, "magnetic_order": "none"}, "notes_on_the_results": {"notes": ["Every transition is moved up by 1.02 eV, which makes the least direct gap 6.88 eV, as in HSE06. The band gap in HSE06 is 6.57 eV, and without phonons nothing is absorbed between the two.", "The transition across r²SCAN's least direct gap, at Γ, is allowed: its Kane energy 2|p|²/m is 3.0 eV, as a mean over polarisations.", "Some polarisation reaches 1 per μm at 6.88 eV, and at 7.58 eV all of them do, a spread of 0.69 eV.", "Up to 14 eV, the mean ε₂, smoothed, has a peak of 4.0 at 12.7 eV.", "The remaining notes are on the crystal's structure and ground state.", "The crystal lies 20 meV per atom above another structure of this formula, a measured one (COD 2300448) in space group R-3c."]}, "run_times": {"this_property": ["HSE06 single point with band energies (10 atoms, 80 k-points, bands at 2 k-points): 20 s on 16 vCPUs (AMD EPYC).", "r²SCAN single point with independent-particle optics, 2 runs (10 atoms, 200 k-points): 7 s (1 k-point for the optics, 18 empty bands) and 3.7 min (26 empty bands) on 4 vCPUs (AMD EPYC).", "Together these used 21 vCPU-minutes."]}}